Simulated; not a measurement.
{"formula": "AlPS4", "space_group": "I222", "property": "refractive index and optical absorption", "method": {"name": "r²SCAN+rVV10 by independent particles, moved to HSE06's gap, without excitons, local fields, phonons or spin–orbit coupling", "program": "dft", "known_error": "In our tests on 54 crystals with direct gaps over 1.2 eV, it missed the refractive index measured below the gap by 3% on average, while Abbe numbers were about a quarter too high, and absorption near the edge was often only half the measured."}, "notes": ["Local fields would lower the index and the absorption most for light polarised perpendicular to its chains.", "The onsets share the error of HSE06's gap. In our tests on 150 semiconductors to which it gave 1 to 4 eV, HSE06 missed the measured gap by 0.3 eV on average, and was up to about 1 eV too narrow in ionic ones.", "Coordinates of k are in the reciprocal axes of the conventional cell.", "The remaining notes are on the crystal's structure and ground state.", "The gap in r²SCAN+rVV10 is typically 20 to 30% too narrow, by our tests."], "structure": {"cell": {"a": 5.652, "b": 5.681, "c": 9.124}, "sites": [["Al", "2a", 0, 0, 0], ["P", "2b", 0.5, 0, 0], ["S", "8k", 0.2233, 0.2941, 0.3765]], "relaxed_in": "r²SCAN+rVV10", "starting_structure": "a calculated one from the Materials Project"}, "values": {"refractive_index_at_long_wavelengths": 2.09, "electronic_permittivity": 4.37, "refractive_index_at_589_nm": 2.15, "refractive_index_at_589_nm_by_polarisation": {"along a": 2.27, "along b": 2.08, "along c": 2.1}, "birefringence_at_long_wavelengths": 0.177, "birefringence_at_589_nm": 0.193, "abbe_number": 25, "onset_of_direct_absorption_at_1_per_μm_eV": 4.16, "onset_above_band_gap_eV": 0.6, "onset_of_direct_absorption_at_10_per_μm_eV": 4.99, "direct_absorption_at_589_nm_per_μm": 0, "efficiency_of_an_ideal_solar_cell_0.5_μm_thick_by_direct_absorption_percent": 0.0}, "ground_state": {"method": "r²SCAN+rVV10", "program": "dft", "energy_above_hull_meV_per_atom": 10, "magnetic_order": "none"}, "notes_on_the_results": {"notes": ["Every transition is moved up by 0.81 eV, which makes the least direct gap 3.75 eV, as in HSE06. The band gap in HSE06 is 3.55 eV, and without phonons nothing is absorbed between the two.", "The transition across r²SCAN+rVV10's least direct gap, at the zone-boundary point k = (0, 0, 1), is weak: its Kane energy 2|p|²/m is 0.01 eV, as a mean over polarisations (0.03 along a, 0.00 along b and 0.00 along c). The first transition at that point whose mean Kane energy is 1 eV or more lies 1.44 eV higher.", "Direct absorption that is under 1 per μm, but can still matter in a thick piece, begins at the least direct gap of 3.75 eV.", "Some polarisation reaches 1 per μm at 3.99 eV, and at 4.34 eV all of them do, a spread of 0.36 eV. By axis, it is first reached at 4.34 eV along a, 4.24 eV along b and 3.99 eV along c.", "Up to 11 eV, the mean ε₂, smoothed, has peaks of 7.1 at 6.4 eV, 7.8 at 7.8 eV and 8.8 at 9.0 eV.", "The remaining notes are on the crystal's structure and ground state.", "The crystal lies 10 meV per atom above another structure of this formula, one built by analogy with a form of GaPS₄, in space group P2_1/c."]}, "run_times": {"this_property": ["HSE06 single point with band energies (6 atoms, 4×4×4 k-mesh, bands at 1 k-point): 13 s on 16 vCPUs (AMD EPYC).", "r²SCAN+rVV10 single point with independent-particle optics, 2 runs (6 atoms, 5×5×5 k-mesh): 21 s (1 k-point for the optics, 13 empty bands) and 52 s (28 empty bands) on 4 vCPUs (AMD EPYC).", "Together these used 8.3 vCPU-minutes."]}}